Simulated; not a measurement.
{"formula": "BaZnGa2Si", "space_group": "Imm2", "property": "surface energy and work function", "of": {"face": "(1 1 2)", "terminations": ["Ga, with BaZnGa at 0.66 Å beneath it as cut", "Si, with BaZnGa at 0.67 Å beneath it as cut"]}, "method": {"name": "r²SCAN on a slab", "program": "dft", "known_error": "In our r²SCAN tests, work functions were 0.2 eV too low on average and up to 0.7 (37 faces of 16 crystals), and five elements' mean surface energies within 21% of measurement; compounds' are untested."}, "notes": ["The surface stress is rough: in our test on one face of a metal, it went from 0.8 to 1.9 N/m with the mesh and the thickness.", "The slab's two sides differ, so its energy and stress are their means, and any pair of numbers is in the order of the terminations.", "The slab is bare and stoichiometric. A learned potential (PET-OMat) chose its cut and starting positions, from which r²SCAN relaxed it, with its middle held. A reconstruction may have been missed, and no other thickness was tried."], "values": {"mean_surface_energy_J_per_m2": 0.74, "work_function_eV": [3.51, 3.69], "mean_tensile_surface_stress_averaged_over_directions_N_per_m": 1.4, "outer_atoms_move_out_from_slab_middle_A": [{"Ga": -0.18}, {"Si": -0.17}]}, "structure": {"cell": {"a": 4.535, "b": 4.535, "c": 10.406}, "sites": [["Ba", "2a", 0, 0, 0], ["Zn", "2b", 0, 0.5, 0.2496], ["Ga", "2a", 0, 0, 0.3786], ["Ga", "2b", 0, 0.5, 0.75], ["Si", "2a", 0, 0, 0.6219]], "relaxed_in": "r²SCAN", "starting_structure": "a calculated one from the Alexandria database", "slab": {"atoms": 30, "thickness_A": 16.4, "surface_cell": {"a": 6.11, "b": 6.41, "gamma": 90.0}}}, "ground_state": {"method": "r²SCAN", "program": "dft", "energy_above_hull_meV_per_atom": 28, "magnetic_order": "none"}, "notes_on_the_results": {"notes": ["The cut breaks 10.2 Ba–Ga (3.45 Å), 5.1 Ba–Si (3.45 Å), 5.1 Ba–Zn (3.45 Å), 2.6 Ga–Ga (2.63 Å), 2.6 Ga–Si (2.63 Å), 2.6 Zn–Ga (2.63 Å) and 2.6 Zn–Si (2.63 Å) bonds per nm², besides 5.1 Zn–Ga (3.21 Å) contacts, for the two new faces together."]}, "run_times": {"this_property": ["The learned potential PET-OMat, first guess at the structure, which DFT may not use (5 atoms): 13 s on 4 vCPUs (AMD EPYC).", "The learned potential PET-OMat, screening and relaxations of candidate slabs, 3 runs (at most 112 atoms): from 43 s (1 face) to 1.9 min (12 faces) on 16 vCPUs, summing to 3.6 min.", "r²SCAN relaxation in a fixed cell, 5 runs (cell with vacuum): from 38 s (20 atoms, 64 k-points, 5 steps) to 2.0 min (30 atoms, 36 k-points, 6 steps) on 16 vCPUs (Intel Xeon), summing to 8.1 min.", "r²SCAN single point, 9 runs: from 40 s (20 atoms, 144 k-points, cell with vacuum) to 2.6 min (30 atoms, 81 k-points, cell with vacuum) on 16 vCPUs (Intel Xeon), summing to 12 min.", "r²SCAN single point (5 atoms, 1,944 k-points): 2.7 min on 4 vCPUs (Intel Xeon).", "Together these used 6.6 vCPU-hours.", "These runs were for 5 cuts of its faces together."]}}